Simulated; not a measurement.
{"formula": "V4Mn2Ge3C3", "space_group": "C2/c", "property": "relaxed structure and formation energy", "method": {"name": "r²SCAN", "program": "dft", "known_error": "On magnetic metals in our tests, it missed measured formation enthalpies by 0.08 eV per atom and volumes by 2% on average. Its competing phases and elements may have used any of our builds. Put on one zero, their energies agreed within 0.13 meV per atom in nine of ten, but about one magnetic run in fifty ended in another state."}, "notes": ["A learned potential took the relaxation's first steps, and DFT finished it. No distortion of lower symmetry was looked for, except any that an order of spins or orbitals brings, so the crystal may be unstable against one.", "The hull is built from a list of measured and predicted phases of these elements, in the same method. Most of those were relaxed by a learned potential and then loosely by DFT, which in a few left the potential's cell as it was.", "In our tests the cohesive energies of 22 transition metals missed by 0.4 eV per atom on average, and a compound carries its elements' errors in proportion.", "The states at the Fermi level are averaged over about 0.1 eV.", "A label such as V1 counts that element's sites, in the structure's order.", "Our list of phases has no other structure of this formula, so none was compared.", "r²SCAN can give a metal moments that are too large, or that the real one lacks, and can choose the wrong order."], "values": {"formation_energy_eV_per_atom": -0.36, "energy_above_hull_meV_per_atom": 85, "cohesive_energy_eV_per_atom": 5.33, "band_gap_eV": 0.0, "states_at_fermi_level_per_eV_per_atom": 0.51, "unenhanced_sommerfeld_coefficient_mJ_per_K2_per_mol_of_atoms": 1.21, "density_g_per_cm3": 6.65, "volume_Å3_per_atom": 11.81, "magnetic_order": "antiferromagnetic", "kind_of_order_is_decided_in_this_method": true, "net_moment_μB_per_formula_unit": 0.0, "dimensions_of_bonding": 3, "is_polar": false, "nearest_neighbours_Å": {"V–C": 2.0, "Mn–C": 2.07, "Mn–Ge": 2.6}, "neighbours": {"V1 and V2": "3 C at 2.00 to 2.03 Å, 3 Ge at 2.61 to 2.65 Å, 5 V at 2.74 to 3.02 Å and 4 Mn at 2.76 to 3.03 Å", "Mn": "3 C (2 at 2.07 and 1 at 2.08 Å), 3 Ge (1 at 2.60, 1 at 2.61 and 1 at 2.62 Å), 8 V at 2.76 to 3.03 Å and 1 Mn at 2.81 Å", "Ge1 and Ge2": "2 Mn at 2.60 to 2.62 Å, 4 V at 2.61 to 2.65 Å and 6 Ge at 2.96 to 3.04 Å", "C1 and C2": "4 V at 2.00 to 2.03 Å and 2 Mn at 2.07 to 2.08 Å [CV₄Mn₂ octahedron, angles 85 to 97°]"}, "lowest_mixture_of_other_formulas": [{"formula": "V6C5", "space_group": "P3_112", "share_of_atoms": 0.458, "formation_energy_eV_per_atom": -0.662, "structure_is_from": "the Materials Project"}, {"formula": "Mn5Ge3", "space_group": "P6_3/mcm", "share_of_atoms": 0.267, "formation_energy_eV_per_atom": -0.193, "structure_is_from": "the Materials Project"}, {"formula": "V2GeC", "space_group": "P6_3/mmc", "share_of_atoms": 0.167, "formation_energy_eV_per_atom": -0.536, "structure_is_from": "the Materials Project"}, {"formula": "Ge", "share_of_atoms": 0.108}], "energy_above_that_mixture_meV_per_atom": 85}, "structure": {"cell": {"a": 8.949, "b": 5.179, "c": 12.593, "beta": 103.76}, "sites": [["V", "8f", 0.1117, 0.0905, 0.086], ["V", "8f", 0.2255, 0.0805, 0.4136], ["Mn", "8f", 0.0506, 0.4179, 0.9081], ["Ge", "4e", 0, 0.9239, 0.25], ["Ge", "8f", 0.1697, 0.4147, 0.2508], ["C", "4c", 0.25, 0.25, 0], ["C", "8f", 0.0851, 0.2451, 0.4998]], "relaxed_in": "r²SCAN", "before_relaxation": {"source": "a calculated one from the Open Quantum Materials Database", "space_group": "C2/c", "cell": {"a": 8.955, "b": 5.155, "c": 12.275, "beta": 104.03}, "sites": [["V", "8f", 0.1135, 0.0865, 0.0905], ["V", "8f", 0.2212, 0.0815, 0.4093], ["Mn", "8f", 0.0538, 0.4183, 0.918], ["Ge", "4e", 0, 0.8953, 0.25], ["Ge", "8f", 0.1551, 0.429, 0.2502], ["C", "4c", 0.25, 0.25, 0], ["C", "8f", 0.0839, 0.2489, 0.5]]}}, "notes_on_the_results": {"notes": ["Through its 3 C, each V shares edges with 2 V and 1 Mn, and corners with 5 V (V–C–V 93 to 180°) and 4 Mn. Through its 3 C, Mn shares edges with 2 V and 1 Mn, and corners with 8 V and 1 Mn (Mn–C–Mn 180°). That count leaves out Ge.", "The formation energy is relative to bcc V, antiferromagnetic δ-Mn (lower in r²SCAN than its usual form), diamond Ge and graphite."]}, "run_times": {"relaxation_and_ground_state": ["The learned potential PET-OMat, first guess at the structure, which DFT may not use (24 atoms): 9 s on 4 vCPUs (AMD EPYC).", "r²SCAN single point (24 atoms, 36 k-points, spin-polarised): 57 s on 4 vCPUs (Intel Xeon).", "r²SCAN single point, 21 runs: from 13 s (24 atoms, 200 k-points, spin-polarised, light settings) to 2.2 min (48 atoms, 150 k-points, spin-polarised) on 16 vCPUs, summing to 22 min.", "r²SCAN relaxation, 4 runs (spin-polarised, 7 steps): from 98 s to 3.9 min (both of those: 48 atoms, 72 k-points) on 16 vCPUs (Intel Xeon), summing to 11 min.", "r²SCAN single point (24 atoms, 144 k-points, spin-polarised, light settings): 8.1 min on 16 vCPUs (Intel Xeon).", "r²SCAN single point with band energies (48 atoms, 150 k-points, bands at 132 k-points, spin-polarised): 7.9 min on 16 vCPUs (Intel Xeon).", "Together these used 13 vCPU-hours."]}}